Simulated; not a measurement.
{"formula": "Ba2Sr3CaMg2Si4O16", "space_group": "Pm", "property": "refractive index and optical absorption", "method": {"name": "r²SCAN by independent particles, moved to HSE06's gap, without excitons, local fields, phonons or spin–orbit coupling", "program": "dft", "known_error": "In our tests on 54 crystals with direct gaps over 1.2 eV, it missed the refractive index measured below the gap by 3% on average, while Abbe numbers were about a quarter too high, and absorption near the edge was often only half the measured."}, "notes": ["But for a few atoms, the crystal's cell is nearly 2 copies of a smaller one. The smaller cell's bands and phonon branches are folded into this one's zone, so a gap may be direct, or a state or mode lie at Γ, only by that folding.", "The onsets share the error of HSE06's gap. In our tests on 19 crystals other than halides to which it gave over 6 eV, HSE06 missed the measured gap, mostly an edge of absorption, by 0.65 eV on average, and was usually too narrow.", "The remaining notes are on the crystal's structure and ground state.", "The gap in r²SCAN is typically 20 to 30% too narrow, by our tests."], "values": {"refractive_index_at_long_wavelengths": 1.75, "electronic_permittivity": 3.05, "refractive_index_at_589_nm": 1.77, "refractive_index_at_589_nm_by_polarisation": {"along b": 1.75, "along c": 1.75, "along a": 1.79}, "birefringence_at_long_wavelengths": 0.036, "birefringence_at_589_nm": 0.037, "abbe_number": 60, "onset_of_direct_absorption_at_1_per_μm_eV": 6.91, "onset_above_band_gap_eV": 0.26, "onset_of_direct_absorption_at_10_per_μm_eV": 7.42, "direct_absorption_at_589_nm_per_μm": 0, "efficiency_of_an_ideal_solar_cell_0.5_μm_thick_by_direct_absorption_percent": 0.0}, "structure": {"cell": {"a": 6.969, "b": 5.479, "c": 9.485, "beta": 90}, "sites": [["Ba", "1a", 0, 0, 0], ["Ba", "1b", 0.0003, 0.5, 0.5001], ["Sr", "1a", 0.3411, 0, 0.668], ["Sr", "1a", 0.6612, 0, 0.3333], ["Sr", "1b", 0.341, 0.5, 0.1655], ["Ca", "1b", 0.6681, 0.5, 0.8341], ["Mg", "1a", 0.5004, 0, 0.9987], ["Mg", "1b", 0.5005, 0.5, 0.5017], ["Si", "1a", 0.23, 0, 0.3336], ["Si", "1a", 0.7723, 0, 0.669], ["Si", "1b", 0.2262, 0.5, 0.8332], ["Si", "1b", 0.7723, 0.5, 0.1644], ["O", "1a", 0.0004, 0, 0.3333], ["O", "1a", 0.0016, 0, 0.6675], ["O", "1a", 0.3249, 0, 0.1752], ["O", "1a", 0.6782, 0, 0.8271], ["O", "1b", 0.0016, 0.5, 0.1659], ["O", "1b", 0.3205, 0.5, 0.6749], ["O", "1b", 0.6776, 0.5, 0.3234], ["O", "1b", 0.9941, 0.5, 0.8336], ["O", "2c", 0.3216, 0.2628, 0.9121], ["O", "2c", 0.3242, 0.2375, 0.413], ["O", "2c", 0.6777, 0.2395, 0.5912], ["O", "2c", 0.6781, 0.2641, 0.0836]], "relaxed_in": "r²SCAN", "starting_structure": "a calculated one from the Alexandria database"}, "ground_state": {"method": "r²SCAN", "program": "dft", "energy_above_hull_meV_per_atom": 7, "magnetic_order": "none"}, "notes_on_the_results": {"notes": ["Every transition is moved up by 0.91 eV, which makes the least direct gap 6.71 eV, as in HSE06. The band gap in HSE06 is 6.66 eV, and without phonons nothing is absorbed between the two.", "The transition across r²SCAN's least direct gap, at Γ, is forbidden or nearly so: its Kane energy 2|p|²/m is under 0.01 eV. The first transition at that point whose mean Kane energy is 1 eV or more lies 0.17 eV higher.", "Some polarisation reaches 1 per μm at 6.89 eV, and at 7.26 eV all of them do, a spread of 0.37 eV. The first polarisation lies along b and the last along a, 90° apart.", "Up to 14 eV, the mean ε₂, smoothed, has peaks of 4.2 at 9.5 eV and 2.5 at 13.6 eV."]}, "run_times": {"this_property": ["HSE06 single point with band energies (28 atoms, 18 k-points, bands at 8 k-points): 49 s on 16 vCPUs (AMD EPYC).", "r²SCAN single point with independent-particle optics, 2 runs (28 atoms, 48 k-points): 57 s (1 k-point for the optics, 86 empty bands) and 16 min (115 empty bands) on 4 vCPUs (AMD EPYC).", "Together these used 79 vCPU-minutes."]}}